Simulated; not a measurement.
{"formula": "RbCuInF6", "space_group": "Imma", "property": "orbital make-up of the electronic states", "method": {"name": "r²SCAN+U (U = 3 eV on Cu), with Löwdin's projections of the states", "program": "our DFT code", "known_error": "In our tests on eleven compounds of Cr to Ni, VASP's U, which acts on other orbitals than our DFT code's, gave the d states 1 to 9 points more of the valence edge, in one made the lowest empty state another band's, and moved the d states' centre up by up to 0.4 eV and the anion's p down by up to 0.6 in the five where those were compared, while another choice of orbitals often changes a share by 10 to 60% of itself."}, "notes": ["Our DFT code projects the states on free atoms' orbitals, made orthogonal by Löwdin's method, and our own script averages over energy, so counts and shares are approximate.", "A shell's centre is the mean energy of the middle 80% of its filled states, over all its element's atoms, and its marks are the means around their 10% and 90% points. Its count includes its share of the bonds, so a formally empty shell has one too.", "What a shell has below the lowest energy that is counted, as in the 2s bands of N, O and F, is left out, so its count can be short.", "Energies are from the valence-band top, and states are counted down to −12 eV, or −17 for Rb 4p and In 5s. A shell may have gaps between its marks, so its centre is a mean and needn't be a level. Weight in a distant band can pull a mark far out, and the centre too.", "The U lowers the filled states of the shell that it acts on and raises the empty ones, so these figures depend on its size.", "The shares of the highest filled and the lowest empty state are means over any states that are degenerate with them. Those within 0.3 eV can differ, since a flatter band nearby can outweigh that state.", "The rest of the states lies in shells that aren't named, such as most elements' outer s, or in no orbital, as between the atoms. Most metals' empty p shells aren't projected on, so their neighbours' counts and shares take in part of that weight.", "These states are calculated without spin–orbit coupling, which would split In 5p and Rb 4p.", "The remaining notes are on the crystal's structure and ground state.", "In our tests on five chlorides and bromides, the gap in r²SCAN with a U was up to 1.5 eV too narrow. We have tested no fluoride, whose gap may be several eV too narrow.", "r²SCAN+U can choose the wrong magnetic order, or give one to a crystal that really has none."], "caution": "The crystal's structure or ground state is in some doubt; see the notes after the results.", "values": {"filled_shells": {"Rb 4p": {"electrons_per_atom": 6.0, "centre_eV": -8.78, "lower_mark_eV": -8.9, "upper_mark_eV": -8.7}, "Cu 3d": {"electrons_per_atom": 9.1, "centre_eV": -2.85, "lower_mark_eV": -5.2, "upper_mark_eV": -0.8}, "In 5s": {"electrons_per_atom": 0.4, "centre_eV": -5.69, "lower_mark_eV": -6.1, "upper_mark_eV": -3.8}, "In 5p": {"electrons_per_atom": 0.5, "centre_eV": -3.98, "lower_mark_eV": -5.3, "upper_mark_eV": -2.5}, "F 2p": {"electrons_per_atom": 5.7, "centre_eV": -2.98, "lower_mark_eV": -5.0, "upper_mark_eV": -1.7}}, "shares_within_0.3_eV_of_the_valence_band_top_percent": {"Cu 3d": 58, "F 2p": 39, "the rest": 2}, "shares_within_0.3_eV_of_the_conduction_band_bottom_percent": {"Cu 3d": 79, "F 2p": 15, "In 5s": 1, "the rest": 4}, "shares_of_the_highest_filled_state_percent": {"Cu 3d": 54, "F 2p": 44, "the rest": 2}, "shares_of_the_lowest_empty_state_percent": {"Cu 3d": 78, "F 2p": 14, "In 5s": 3, "the rest": 5}}, "structure": {"cell": {"a": 7.149, "b": 7.787, "c": 10.96}, "sites": [["Rb", "4e", 0, 0.25, 0.5633], ["Cu", "4c", 0.25, 0.25, 0.25], ["In", "4a", 0, 0, 0], ["F", "4e", 0, 0.25, 0.2993], ["F", "4e", 0, 0.25, 0.9259], ["F", "16j", 0.2157, 0.061, 0.1169]], "relaxed_in": "r²SCAN+U (U = 3 eV on Cu)", "starting_structure": "a calculated one from the Alexandria database"}, "ground_state": {"method": "r²SCAN+U", "program": "our DFT code", "energy_above_hull_meV_per_atom": 30, "magnetic_order": "antiferromagnetic"}, "notes_on_the_results": {"notes": ["The highest energy at which Rb 4p holds most of the states is −8.62 eV, and the next band begins 1.80 eV above that.", "The remaining notes are on the crystal's structure and ground state.", "The electrons with a U may settle in several states, and this is the lowest that a search found in this cell."]}, "run_times": {"this_property": ["Our DFT code, r²SCAN+U single point with density of states (18 atoms, 5×5×5 k-mesh, 11×11×11 k-mesh for the density of states, spin-polarised): 2.5 min on 16 vCPUs (Intel Xeon)."]}}